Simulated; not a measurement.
{"formula": "MgAl2SiN4", "space_group": "I-42m", "property": "point defect", "of": {"defect": "Ti on Al's site"}, "method": {"name": "r²SCAN supercell at one k-point, searched from several starting structures in PBEsol, relaxed in VASP, given its energies by single points in our DFT code, corrected for its size, and set against HSE06's band edges", "program": "VASP 6.6.1 for the supercells' structures, with our DFT code for their energies, our DFT code for the band edges and the permittivity, and pydefect 0.10.1 for the correction", "known_error": "Twenty-nine levels of Ti to Cu, nearly all in tetrahedral semiconductors, were 0.2 eV from measured ones on average, but both in gaps of over 3.5 eV were 0.8 too high; formation energies were 0.5 eV off for Schottky and Frenkel pairs, nearly all in halides, and a like calculation of neutral oxygen vacancies was 0.8 eV off. All those tests but the oxygen vacancies' had VASP's energies for the supercells, and not our DFT code's. The cells weren't relaxed again in our DFT code, which would usually change the energies only slightly."}, "notes": ["Charges from +1 to −3 were calculated, in a supercell of 80 atoms whose images lie 9.5 Å apart. There, at one mean-value k-point, away from Γ, VASP relaxed 19 defect structures with PBEsol, and then, with r²SCAN, the best at each charge that the defect held. A relaxation stops, often at its first step in the second functional, once it is predicted to gain under 4 meV more in the first or 8 meV in the second, and that gain is counted. One that runs out of steps may have up to 50 meV left. The size correction (after Kumagai and Oba) uses a static permittivity of 7.8 to 8.6 by axis.", "Aligned by the mean electrostatic potential, HSE06's valence-band top lies 0.69 eV below r²SCAN's, and its conduction-band bottom 0.01 eV below r²SCAN's, whose gap is 3.80 eV with the supercell's settings. Unless it is said below, a deep level stays put while those edges move, so its depth changes by that edge's shift.", "Where Ti has a partly filled d or f shell, its levels are less sure, since r²SCAN misplaces such a shell.", "The remaining notes are on the crystal's structure and ground state.", "The gap in r²SCAN is typically 20 to 30% too narrow, by our tests."], "caution": "Some of these results are doubtful; see the notes after them.", "values": {"host_band_gap_eV": 4.48, "stable_charges": [1, 0], "further_charges_may_be_stable": true, "transition_levels": [{"charges": "+1/0", "above_valence_band_eV": null, "below_conduction_band_eV": null}], "formation_energy_with_fermi_level_at_valence_band_top_eV": {"+1": -1.72, "0": null}, "formation_energy_with_fermi_level_in_mid_gap_eV": 0.52, "growth_for_these_energies": {"favours_the_defect": "most", "chemical_potentials_from_elements_at_0_K_eV": {"Ti": -1.36, "Al": -0.73}, "in_equilibrium_with": ["the phases into which the crystal would decompose, in its place", "solid AlN from the Materials Project", "solid TiN from the Materials Project"]}, "unpaired_electrons": {"+1": 0, "0": 1}}, "structure": {"cell": {"a": 4.466, "c": 8.417}, "sites": [["Mg", "2a", 0, 0, 0], ["Al", "4d", 0, 0.5, 0.25], ["Si", "2b", 0, 0, 0.5], ["N", "8i", 0.2211, 0.2211, 0.3737]], "relaxed_in": "r²SCAN", "starting_structure": "a calculated one from the Alexandria database"}, "ground_state": {"method": "r²SCAN", "program": "our DFT code", "energy_above_hull_meV_per_atom": 43, "magnetic_order": "none"}, "notes_on_the_results": {"notes": ["The formation energies and levels are from single points in our DFT code with r²SCAN, at the same k-point, on the structures that VASP relaxed: the perfect cell's and the defect's at charges of +1, 0, −1, −2 and −3, and also as the trapped electron distorts it. The elements' energies are our DFT code's too, as the chemical potentials are. The structures, the spins, the orbitals that decide which states count and the relaxation that follows a capture are VASP's. So are r²SCAN's own gap and band edges above.", "It isn't known whether the defect can turn negative.", "At a charge of +1, it has 4 N at 1.92 Å, where Al had 4 N at 1.90 Å. At a charge of 0 the defect has the localised electron. 88% of its orbital is on one Ti. The Ti's 4 bonds to N, of 1.92 Å, lengthen by 0.09 Å.", "These energies put the crystal 43 meV per atom above its competing phases of other formulas, so it is taken as level with them, which narrows the chemical potentials' range or fixes them.", "The following capture's numbers are only for information, and aren't settled, since the energy of one of its two charges isn't. At a charge of 0 the defect can capture a hole from the valence-band top, which frees 3.01 eV. The atoms then move, by 0.9 amu^½ Å in mass-weighted distance, and give 0.70 eV to phonons, so the emission peaks at 2.31 eV. Of that relaxation, 0.23 eV is the correction for the cell's size, mostly for the ions' polarisation beyond it. The motion and its forces are only those within the cell. By the forces that set off that motion, the phonons' mean energy is 90 meV, and so the Huang–Rhys factor is 7.8. That makes the band 0.59 eV wide at half its height in the cold, and 0.61 eV at 300 K. The two states' parabolas cross 1.9 eV up, which is the classical barrier to capture without light. Any error in HSE06's gap passes into these energies.", "At a charge of 0 the electron settles deeply on Ti, whose empty d levels r²SCAN may put far too low, so that charge's energy and levels aren't settled.", "These numbers aren't settled, and are only for information. With the Fermi level at the valence-band top, the formation energy came out at 1.28 eV at a charge of 0. A localised carrier's energy is from an orbital of the distorted cell without it, and moves with its band edge from r²SCAN to HSE06. Counted from the valence-band top, the runs put the level (+1/0) at 3.01 eV.", "With the Fermi level at the valence-band top, the formation energy is 7.03 eV at a charge of −1, 12.43 eV at −2 and 18.73 eV at −3. By these runs those charges are never stable, and in a larger cell the defect may not keep them.", "N₂ is taken as no richer than at 1000 K and 1 bar, and all else is at 0 K. With the Fermi level less than 1.72 eV above the valence-band top its energy is below zero, so it would form until it had pushed the Fermi level back.", "Only the nearest neighbours are listed, so longer bonds may be left out. HSE06 often makes so wide a gap too narrow, by a few tenths of an eV or, in the widest, by over 2 eV, so levels may lie further from one edge or both than is given, and one just inside the true gap may be missed. The edges' error also passes into the formation energies of charged states, and of those with a shallow or localised carrier."]}, "run_times": {"this_property": ["Our DFT code, r²SCAN single point (8 atoms, 5×5×5 k-mesh): 6 s on 4 vCPUs (AMD EPYC).", "Our DFT code, HSE06 single point with band energies (8 atoms, 75 k-points, bands at 4 k-points): 20 s on 16 vCPUs (AMD EPYC).", "Our DFT code, r²SCAN single point with band energies (8 atoms, 245 k-points, bands at 4 k-points): 7 s on 4 vCPUs (AMD EPYC).", "Our DFT code, r²SCAN DFPT Γ-point phonons, permittivity and Born charges with their ground state (8 atoms, 5×5×5 k-mesh, further k-points of its own for the field's response): 16 s on 4 vCPUs (Intel Xeon 6975P-C).", "pydefect, finite-size charge corrections, 31 runs: 2 to 4 s each on 4 vCPUs (AMD EPYC), summing to 75 s.", "Our DFT code, r²SCAN single point, 7 runs (80 atoms, 1 k-point): from 11 s (charged cell) to 37 s on 4 vCPUs (Intel Xeon), summing to 2.8 min.", "Our DFT code, r²SCAN single point with band energies (8 atoms, 245 k-points, bands at 20 k-points): 4 s on 4 vCPUs (Intel Xeon).", "Its runs, timed or not, include those on the perfect crystal, and any on an element, but not those behind its hull of competing phases."]}}